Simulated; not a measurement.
{"formula": "TlHoTe2", "space_group": "R-3m", "property": "large polarons", "method": {"name": "r²SCAN+rVV10, by Fröhlich's model and Feynman's solution of it, from the band masses, the Born charges and the vibrations at Γ, with the response to a field in r²SCAN", "program": "our DFT code", "known_error": "In our tests on six simple semiconductors and halides, the electrons' coupling lay within 20% of the value that follows from measurements in five (listed by Devreese, arXiv:cond-mat/0004497) and was half of it in CuCl (whose measured phonon we took from memory), and holes, edges of d or f bands and compounds of Pb, Bi or Po weren't tested; none of those tests used our PAW files with 4f in the core."}, "notes": ["Spin–orbit coupling is left out. Where an edge is made of the levels of Tl or Te, other than s levels, it can change that carrier's mass severalfold, and the other values change with the mass.", "With 4f held in the core, the band edges are those of the other electrons, and the real crystal may have a 4f level between them.", "Masses are in electron masses, at the polar phonons' energy from each band edge, and α is the Fröhlich coupling. The model leaves out short-range forces, which can trap a carrier whatever its α.", "Here k is in the reciprocal vectors of the cell that is given.", "The remaining notes are on the crystal's structure and ground state.", "Ho is calculated as trivalent, with its 4f electrons held in the core, so their moment and levels are left out. Its PAW file is pslibrary's, regenerated with an added f projector that was set by agreement with VASP.", "Without spin–orbit coupling, a narrow gap in r²SCAN+rVV10 of a compound of Sb, Te, Hg or Tl can be too wide as well as too narrow.", "With spin–orbit coupling a gap in r²SCAN+rVV10 is usually too narrow, so it needn't be nearer the real one than the gap without.", "The ground state's values with spin–orbit coupling are our DFT code's without it, plus the changes that VASP finds in r²SCAN, since our DFT code can't add it with our PAW files that hold 4f electrons in the core."], "caution": "Some of these results are doubtful; see the notes after them.", "values": {"electron_frohlich_coupling": 1.56, "electron_polaron_binding_meV": 25, "electron_polaron_mass_m_e": 0.76, "hole_frohlich_coupling": 0.84, "hole_polaron_binding_meV": 13, "hole_polaron_mass_m_e": 0.24, "mean_longitudinal_polar_phonon_meV": 16}, "structure": {"cell": {"a": 4.384, "c": 24.277}, "sites": [["Tl", "3a", 0, 0, 0], ["Ho", "3b", 0, 0, 0.5], ["Te", "6c", 0, 0, 0.238]], "relaxed_in": "r²SCAN+rVV10", "starting_structure": "a calculated one from the Materials Project"}, "ground_state": {"method": "r²SCAN+rVV10", "program": "our DFT code", "energy_above_hull_meV_per_atom": 0, "magnetic_order_without_4f_moments": "none"}, "notes_on_the_results": {"notes": ["ε∞ is 9.00 and ε₀ is 20.4, and 1/ε∞ − 1/ε₀, as a mean over directions, is 0.0620. The longitudinal polar modes that screen most lie between 9 and 20 meV.", "Electrons, at a point near k = (0, 0.46, 1.5): the conductivity mass is 0.50, and α uses ⟨√m⟩² = 0.70. Summed over the polar modes, α is 1.56, and with a mean phonon of 16 meV the length √(ħ/2mω) is 18.7 Å. The polaron is bound by 24.7 meV, and its mass is 0.76. With the band's anisotropy, the coupling is taken to add to the polaron's mass as α = 2.18 would in a round band. By direction and band, the masses run from about 0.21 to 2.3 or more, so one mass stands for them only roughly.", "Holes, at the zone-boundary point k = (0, 0, 1.5): the conductivity mass is 0.20, and α uses ⟨√m⟩² = 0.21. Summed over the polar modes, α is 0.84, and with a mean phonon of 16 meV the length √(ħ/2mω) is 34.2 Å. The polaron is bound by 13.4 meV, and its mass is 0.24.", "With so narrow a calculated gap, ε∞ and a light band's mass can be far off, and the polarons' values with them.", "The remaining notes are on the crystal's structure and ground state.", "The ground state's band edges weren't searched for again with spin–orbit coupling, so its gap with that may be too wide."]}, "run_times": {"this_property": ["Our DFT code, r²SCAN+rVV10 finite-difference Γ-point phonons with their ground state (4 atoms, 108 k-points): 1.8 min on 16 vCPUs (Intel Xeon).", "Our DFT code, r²SCAN DFPT permittivity and Born charges with their ground state (4 atoms, 108 k-points, 864-point k-mesh for the field's response in a reduced basis, 1,176-point k-mesh for the sum of the electric susceptibility): 3.8 min on 4 vCPUs (AMD EPYC).", "Our DFT code, r²SCAN+rVV10 single point with band energies, 3 runs (4 atoms, 196 k-points): from 4 s (bands at 1 k-point) to 8 s (bands at 197 k-points) on 4 vCPUs (AMD EPYC), summing to 18 s.", "Together these used 44 vCPU-minutes."]}}